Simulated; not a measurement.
{"formula": "C2H9B7Sb2", "space_group": "Pna2_1", "property": "Bader charges", "method": {"name": "r²SCAN+rVV10, with Bader's analysis of the density", "program": "our DFT code", "known_error": "In our tests on over 100 crystals, our DFT code's and VASP's mean charges of an element differed by 0.01 e in the median, and by about 0.3 e at most, in perchlorates, where our DFT code's match a calculation with all the electrons."}, "notes": ["Sites are numbered by element in the order of the structure's list, and are given only where an element's atoms differ by 0.05 e or more.", "A Bader charge is not an oxidation state: in a salt it's usually smaller, and in an alloy it also counts how the atoms share the space.", "Our own script averages the atoms' charges, and gives any maximum of the density on a bond between two like atoms of a non-metal or metalloid to those atoms.", "The values leave out spin–orbit coupling.", "The remaining notes are on the crystal's structure and ground state.", "In a crystal of molecules, the gap in r²SCAN+rVV10 was typically 35 to 45% narrower than by G₀W₀ in our tests."], "structure": {"cell": {"a": 20.336, "b": 6.595, "c": 6.52}, "sites": [["B", "4a", 0.0893, 0.1672, 0], ["B", "4a", 0.0948, 0.9193, 0.3432], ["B", "4a", 0.1075, 0.9137, 0.0665], ["B", "4a", 0.152, 0.3361, 0.1174], ["B", "4a", 0.1719, 0.0932, 0.0241], ["B", "4a", 0.1758, 0.909, 0.225], ["B", "4a", 0.2048, 0.1587, 0.2645], ["C", "4a", 0.0479, 0.0412, 0.1881], ["C", "4a", 0.1573, 0.0333, 0.4409], ["Sb", "4a", 0.0386, 0.3738, 0.2415], ["Sb", "4a", 0.1491, 0.3667, 0.4919], ["H", "4a", 0.0003, 0.0182, 0.6494], ["H", "4a", 0.0637, 0.2039, 0.84], ["H", "4a", 0.0735, 0.7715, 0.429], ["H", "4a", 0.0933, 0.783, 0.9482], ["H", "4a", 0.1732, 0.4801, 0.0308], ["H", "4a", 0.1824, 0.9666, 0.5714], ["H", "4a", 0.2068, 0.0868, 0.8783], ["H", "4a", 0.2145, 0.7743, 0.2311], ["H", "4a", 0.2382, 0.6877, 0.7943]], "relaxed_in": "r²SCAN+rVV10", "starting_structure": "a measured one from the Crystallography Open Database"}, "values": {"mean_charges_e": {"B": 0.91, "C": -1.77, "Sb": 0.66, "H": -0.46}, "charges_of_unlike_sites_e": {"B1": 0.86, "B2": 1.74, "B3": 0.95, "B4": 0.39, "B5": 0.58, "B6": 0.97, "B7": 0.87, "Sb1": 0.61, "Sb2": 0.72, "H1": 0.09, "H2": -0.63, "H3": -0.65, "H4": -0.62, "H5": -0.62, "H6": 0.1, "H7": -0.61, "H8": -0.61, "H9": -0.61}, "mean_basin_volumes_Å3": {"B": 5.8, "C": 13.6, "Sb": 31.8, "H": 9.7}}, "ground_state": {"method": "r²SCAN+rVV10", "program": "our DFT code", "energy_above_hull_meV_per_atom": 133, "magnetic_order": "none"}, "run_times": {"this_property": ["Our DFT code, r²SCAN+rVV10 single point with Bader charges (80 atoms, 50 k-points): 2.6 min on 16 vCPUs (Intel Xeon)."]}}